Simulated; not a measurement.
{"material": "amorphous SiO₂/largely crystalline HfO₂ with an oxide layer of 75% Tb and 25% Y", "family": "dipole layers between amorphous silica and largely crystalline hafnia", "design": {"dopant": "Tb", "codopant": "Y", "share": 25}, "added_cations_1e14_per_cm2": {"Tb": 5.44, "Y": 1.81}, "method": "Learned potentials made this structure. NEP89 quenched the two films, and PET-MAD relaxed them, and then, with every mass set to 25 u, melted the middle of the stack at 5000 K, held it at 3200 K for 4.5 ps, cooled it to 1400 K in 9 ps and then to 100 K, and relaxed it. r²SCAN in our DFT code at 500 eV (PAW, Γ point, dipole correction) then relaxed it for up to 12 steps, towards 0.12 eV/Å. Atoms tagged 0 stayed where the potentials put them, and those tagged 2 moved as one body. The undoped stacks' and crystalline oxides' values were calculated beforehand in our DFT code, with the same PAW files. A threshold shift is the vacuum step of a blank, which is the same stack with a layer of HfO₂, less this stack's. The learned potential is poor for open 4f shells, so it melted Y in place of Tb, and only the DFT relaxation tells the two apart. There Tb is trivalent, with its 4f electrons held in the core, so their levels are left out of the gap.", "check_against_measurements": "This method missed its check: for six elements, differences between mean shifts were 0.32 V off, where 0.25 was allowed and predicting no change gives 0.44. That supports a large change's direction, and not its size. The other quantities are unchecked. No measured shift was compared for Tb. Measured with Y alone, in other stacks: −0.14 V for 0.1 nm of its oxide, and −0.22 V for 0.7 nm (Zheng et al., IEEE Transactions on Electron Devices, 2022).", "limits": "There is no silicon channel, gate metal or fixed charge, and the layer was put at the interface by hand. The potentials have no explicit long-range electrostatics. PET-MAD's energies favour large dipoles more than r²SCAN's do, so it probably exaggerates differences between layers. The slab's free faces can set its gap. The melt's height is fixed by an assumed volume for each oxide, which the added thickness mostly repeats.", "note": "This is one small glass. Its step scatters from glass to glass by 0.6 to 1.2 V, depending on the layer, so only the mean of many is a prediction. A state's shares are as our DFT code divides it among the atoms, and another division would give other shares.", "caution": "Some of these results are doubtful; see the notes after them.", "zero_of_the_shifts": "The blank only adds HfO₂ to HfO₂, which should shift nothing, yet its vacuum step lies 0.26 ± 0.05 V from that of the stack with no layer, for an unknown cause. So the zero of these shifts is unsure by about that much, and those from the blank were mostly more negative than the measured ones.", "threshold_shift_of_all_cells_V": {"mean": -0.45, "standard_error": 0.07, "cells": 126, "mean_from_the_stack_with_no_layer": -0.193}, "r2SCAN": {"vacuum_step_hafnia_less_silica_eV": -2.301, "slab_gap_eV": 3.665, "highest_filled_state_shares": {"O": 0.95, "Si": 0.05, "Hf": 0.0, "Tb": 0.0, "Y": 0.0}, "lowest_empty_state_shares": {"O": 0.4, "Si": 0.0, "Hf": 0.6, "Tb": 0.0, "Y": 0.0}, "threshold_shift_V": 1.754, "largest_force_left_eV_per_angstrom": 0.07, "dopants": {"Tb": {"effective_coordination_number": 5.29, "oxygen_bond_angstrom": 2.284, "share_of_its_oxygens_on_Si": 0.34, "share_of_its_oxygens_on_Hf": 0.69}, "Y": {"effective_coordination_number": 4.8, "oxygen_bond_angstrom": 2.228, "share_of_its_oxygens_on_Si": 0.2, "share_of_its_oxygens_on_Hf": 0.8}}, "Si_O_Si_bridges": 42, "oxygens_on_one_Si": 12, "O_O_bonds": 0}, "structure_from_the_learned_potentials": {"cell_angstrom": [10.5, 10.5, 29.0], "elements": "O O Si Si O O O O O Si O O O Si Si Si O O Si O Si O O Si O Si O Si O O O O O O O Si Si O Si O Si Si Si O O O Si Si O Si O O O O Si O O Si O O O O O O Si O O O O O Si O Hf O O O O Hf Hf Hf O O O O O Hf O Hf O Hf O O O O Hf Hf O O Hf O O O Hf Hf Hf O O O O Hf O O Hf O O Hf Hf O O O O O O O O Hf O Hf O O O O Hf O O O Hf Hf O Hf O O Hf O O Tb O O O Tb O O Tb Tb O O O O Y Tb O O Y Tb", "tags": "01011100010100111110101100111011011000000010000101000001101110110101001122121222111121212111222212121112122211222112112212211112111212212221121211111111111111111111", "positions_angstrom": [[4.548, 9.423, 6.134], [9.726, 3.259, 9.283], [1.286, 8.733, 8.743], [0.648, 2.539, 9.625], [6.406, 3.98, 13.425], [5.942, 1.496, 9.534], [8.358, 1.677, 8.304], [8.595, 7.397, 7.598], [8.01, 4.345, 7.41], [4.863, 5.663, 9.912], [7.079, 8.586, 5.645], [1.426, 9.563, 10.125], [4.397, 6.359, 8.521], [4.321, 5.8, 7.025], [2.644, 6.5, 11.951], [6.221, 2.394, 13.807], [8.442, 7.797, 10.157], [10.036, 4.003, 12.021], [0.215, 4.901, 10.861], [0.946, 1.65, 8.286], [9.382, 7.02, 9.068], [2.76, 8.645, 8.056], [5.184, 4.089, 9.525], [7.226, 5.411, 13.613], [8.089, 6.135, 5.418], [7.242, 4.876, 6.065], [6.925, 8.589, 12.129], [4.672, 2.538, 9.447], [4.231, 6.481, 18.558], [6.336, 0.711, 5.162], [3.699, 5.675, 11.02], [2.897, 6.061, 13.541], [6.229, 2.314, 7.202], [2.968, 8.06, 12.039], [2.949, 2.918, 13.196], [0.662, 1.818, 6.676], [0.393, 9.435, 6.069], [3.767, 2.085, 8.136], [6.037, 2.273, 5.604], [2.039, 2.406, 6.1], [8.977, 3.139, 7.873], [6.831, 1.205, 8.202], [1.347, 0.077, 11.379], [0.237, 0.528, 5.77], [6.647, 10.227, 7.581], [4.456, 2.57, 5.463], [3.451, 2.866, 6.719], [0.251, 9.927, 14.139], [1.895, 8.942, 5.627], [3.643, 1.816, 12.241], [9.952, 2.892, 6.591], [6.951, 3.549, 5.093], [3.434, 4.455, 7.001], [9.718, 8.455, 5.475], [8.378, 7.651, 6.01], [5.662, 2.131, 15.342], [3.723, 2.293, 10.713], [3.227, 8.516, 6.482], [6.414, 6.541, 14.422], [1.362, 3.934, 10.082], [2.764, 0.426, 12.179], [3.613, 6.975, 6.154], [7.647, 1.643, 13.599], [6.112, 6.556, 10.397], [6.135, 9.835, 6.084], [9.596, 5.597, 9.841], [0.512, 7.299, 8.92], [7.782, 6.085, 12.241], [0.296, 9.447, 7.682], [5.799, 5.492, 6.459], [7.298, 7.306, 11.24], [1.125, 6.088, 11.546], [1.428, 0.158, 22.378], [5.263, 8.912, 21.898], [7.874, 7.162, 16.889], [0.06, 0.161, 23.85], [1.315, 7.29, 20.215], [9.266, 1.907, 23.478], [1.428, 7.158, 22.376], [9.266, 8.906, 23.48], [7.654, 10.448, 16.035], [1.006, 0.226, 20.186], [6.428, 7.113, 20.084], [0.691, 6.726, 16.526], [5.308, 7.161, 23.857], [2.745, 4.317, 14.52], [8.12, 0.157, 23.906], [4.49, 3.031, 16.881], [2.54, 1.908, 22.094], [0.266, 5.54, 19.771], [3.592, 7.354, 16.035], [3.844, 0.899, 16.99], [0.061, 7.16, 23.851], [8.12, 3.658, 23.905], [4.013, 8.906, 23.482], [6.677, 7.158, 22.383], [8.564, 5.028, 14.492], [0.013, 5.413, 21.893], [2.363, 0.287, 18.222], [7.788, 1.908, 22.094], [6.208, 1.903, 17.898], [9.394, 7.103, 19.456], [7.883, 3.297, 18.064], [1.428, 3.658, 22.377], [7.699, 7.963, 18.654], [8.12, 7.157, 23.907], [5.309, 0.16, 23.855], [7.789, 5.409, 22.093], [1.611, 9.322, 14.723], [5.366, 1.78, 19.809], [7.791, 8.907, 22.094], [5.309, 3.66, 23.857], [4.012, 5.407, 23.483], [5.359, 9.611, 14.817], [1.058, 3.665, 20.335], [4.013, 1.906, 23.483], [5.759, 0.054, 16.509], [9.531, 4.311, 18.714], [0.014, 8.912, 21.894], [5.262, 5.412, 21.899], [2.601, 3.206, 16.318], [0.06, 3.659, 23.849], [2.868, 3.658, 23.905], [4.275, 3.498, 18.92], [4.508, 4.654, 15.693], [0.018, 2.038, 19.826], [6.587, 3.55, 20.224], [6.678, 0.157, 22.383], [0.637, 9.606, 17.808], [8.771, 1.739, 19.013], [1.668, 5.335, 18.382], [2.868, 0.157, 23.905], [5.343, 5.174, 19.565], [0.013, 1.912, 21.892], [2.542, 8.908, 22.09], [3.742, 0.574, 19.681], [9.264, 5.408, 23.479], [6.677, 3.658, 22.383], [5.262, 1.913, 21.899], [2.398, 7.111, 17.571], [0.757, 4.252, 14.827], [2.867, 7.157, 23.904], [0.062, 8.883, 19.628], [2.54, 5.408, 22.092], [8.804, 9.562, 18.906], [9.592, 3.075, 13.864], [6.434, 4.831, 17.862], [9.012, 2.846, 16.498], [0.903, 1.814, 18.018], [3.447, 8.477, 14.083], [2.906, 8.857, 18.515], [9.454, 8.897, 14.399], [4.734, 8.931, 19.737], [7.408, 9.843, 13.78], [0.306, 10.074, 12.508], [5.156, 1.614, 12.822], [10.327, 0.859, 14.83], [5.943, 9.0, 17.874], [0.646, 3.889, 16.974], [9.492, 0.549, 16.956], [0.733, 1.484, 10.845], [6.322, 0.112, 20.291], [9.458, 6.9, 15.376], [5.594, 6.47, 16.384]]}, "structure_after_r2SCAN": {"cell_angstrom": [10.5, 10.5, 29.0], "elements": "O O Si Si O O O O O Si O O O Si Si Si O O Si O Si O O Si O Si O Si O O O O O O O Si Si O Si O Si Si Si O O O Si Si O Si O O O O Si O O Si O O O O O O Si O O O O O Si O Hf O O O O Hf Hf Hf O O O O O Hf O Hf O Hf O O O O Hf Hf O O Hf O O O Hf Hf Hf O O O O Hf O O Hf O O Hf Hf O O O O O O O O Hf O Hf O O O O Hf O O O Hf Hf O Hf O O Hf O O Tb O O O Tb O O Tb Tb O O O O Y Tb O O Y Tb", "tags": "01011100010100111110101100111011011000000010000101000001101110110101001122121222111121212111222212121112122211222112112212211112111212212221121211111111111111111111", "positions_angstrom": [[4.548, 9.423, 6.134], [9.715, 3.235, 9.294], [1.286, 8.733, 8.743], [0.646, 2.532, 9.615], [6.316, 3.912, 13.205], [5.943, 1.481, 9.537], [8.358, 1.677, 8.304], [8.595, 7.397, 7.598], [8.01, 4.345, 7.41], [4.854, 5.619, 9.884], [7.079, 8.586, 5.645], [1.415, 9.582, 10.096], [4.397, 6.359, 8.521], [4.321, 5.8, 7.025], [2.599, 6.463, 11.838], [6.189, 2.34, 13.654], [8.449, 7.772, 10.139], [10.01, 3.986, 11.925], [0.18, 4.884, 10.766], [0.946, 1.65, 8.286], [9.384, 7.022, 9.036], [2.76, 8.645, 8.056], [5.185, 4.054, 9.508], [7.165, 5.315, 13.466], [8.089, 6.135, 5.418], [7.242, 4.876, 6.065], [6.883, 8.522, 12.063], [4.669, 2.512, 9.438], [4.15, 6.427, 18.43], [6.336, 0.711, 5.162], [3.668, 5.608, 10.969], [2.84, 6.054, 13.435], [6.229, 2.314, 7.202], [2.914, 8.021, 11.884], [2.954, 2.868, 13.136], [0.662, 1.818, 6.676], [0.393, 9.435, 6.069], [3.767, 2.085, 8.136], [6.037, 2.273, 5.604], [2.039, 2.406, 6.1], [8.977, 3.139, 7.873], [6.831, 1.205, 8.202], [1.318, 0.069, 11.349], [0.237, 0.528, 5.77], [6.647, 10.227, 7.581], [4.456, 2.57, 5.463], [3.451, 2.866, 6.719], [0.221, 9.864, 14.053], [1.895, 8.942, 5.627], [3.618, 1.748, 12.185], [9.952, 2.892, 6.591], [6.951, 3.549, 5.093], [3.434, 4.455, 7.001], [9.718, 8.455, 5.475], [8.378, 7.651, 6.01], [5.65, 2.093, 15.191], [3.68, 2.243, 10.671], [3.227, 8.516, 6.482], [6.303, 6.435, 14.229], [1.363, 3.938, 10.021], [2.73, 0.367, 12.171], [3.613, 6.975, 6.154], [7.626, 1.617, 13.446], [6.114, 6.474, 10.389], [6.135, 9.835, 6.084], [9.572, 5.571, 9.742], [0.512, 7.299, 8.92], [7.839, 6.043, 12.175], [0.296, 9.447, 7.682], [5.799, 5.492, 6.459], [7.299, 7.252, 11.188], [1.074, 6.078, 11.453], [1.363, 0.095, 22.19], [5.198, 8.849, 21.711], [7.885, 7.079, 16.679], [-0.006, 0.098, 23.663], [1.271, 7.238, 20.026], [9.2, 1.844, 23.291], [1.362, 7.095, 22.189], [9.2, 8.843, 23.293], [7.595, 10.415, 15.892], [0.937, 0.165, 20.009], [6.394, 7.039, 19.903], [0.642, 6.614, 16.36], [5.243, 7.098, 23.669], [2.702, 4.303, 14.398], [8.054, 0.094, 23.719], [4.444, 2.966, 16.708], [2.474, 1.845, 21.907], [0.235, 5.469, 19.589], [3.534, 7.274, 15.873], [3.802, 0.842, 16.808], [-0.005, 7.097, 23.664], [8.054, 3.595, 23.718], [3.947, 8.843, 23.294], [6.611, 7.095, 22.195], [8.448, 4.883, 14.394], [-0.053, 5.35, 21.706], [2.325, 0.224, 18.039], [7.722, 1.845, 21.907], [6.156, 1.843, 17.729], [9.353, 7.014, 19.273], [7.835, 3.22, 17.897], [1.362, 3.595, 22.19], [7.673, 7.85, 18.449], [8.054, 7.094, 23.72], [5.243, 0.096, 23.668], [7.723, 5.346, 21.906], [1.594, 9.28, 14.622], [5.305, 1.711, 19.631], [7.725, 8.844, 21.907], [5.243, 3.596, 23.669], [3.946, 5.344, 23.295], [5.349, 9.544, 14.671], [1.037, 3.6, 20.16], [3.947, 1.843, 23.296], [5.716, -0.026, 16.357], [9.493, 4.188, 18.601], [-0.052, 8.849, 21.707], [5.196, 5.349, 21.712], [2.55, 3.157, 16.162], [-0.006, 3.596, 23.662], [2.802, 3.596, 23.718], [4.232, 3.436, 18.748], [4.466, 4.601, 15.559], [-0.032, 1.997, 19.635], [6.53, 3.481, 20.054], [6.612, 0.094, 22.196], [0.594, 9.516, 17.653], [8.715, 1.652, 18.843], [1.623, 5.255, 18.209], [2.802, 0.094, 23.718], [5.288, 5.107, 19.383], [-0.053, 1.85, 21.705], [2.476, 8.845, 21.903], [3.686, 0.512, 19.495], [9.199, 5.344, 23.292], [6.611, 3.595, 22.195], [5.196, 1.85, 21.711], [2.347, 7.048, 17.397], [0.705, 4.22, 14.678], [2.801, 7.094, 23.717], [-0.008, 8.818, 19.457], [2.475, 5.345, 21.905], [8.742, 9.465, 18.705], [9.563, 2.98, 13.732], [6.409, 4.796, 17.711], [8.973, 2.781, 16.353], [0.855, 1.739, 17.847], [3.438, 8.443, 13.922], [2.893, 8.814, 18.268], [9.432, 8.839, 14.32], [4.697, 8.828, 19.531], [7.408, 9.835, 13.648], [0.244, 10.025, 12.425], [5.134, 1.498, 12.719], [10.291, 0.801, 14.719], [5.906, 8.866, 17.662], [0.595, 3.829, 16.81], [9.445, 0.466, 16.834], [0.735, 1.501, 10.858], [6.265, 0.045, 20.095], [9.458, 6.772, 15.15], [5.571, 6.443, 16.215]]}, "notes_on_the_results": {"known_limit": "Where our DFT code holds a lanthanide's 4f shell in the core, it uses pslibrary's PAW files with an added f projector. That projector was set by agreement with VASP, so a repeat in VASP isn't wholly independent. "}, "run_times": ["melt and quench of 2 cells with the learned potential PET-MAD, 64 runs (164 atoms): 2,499 to 4,549 s each on 4 vCPUs (AMD EPYC, Intel Xeon).", "r²SCAN relaxation in our DFT code, 127 runs (164 atoms): 147 to 1,082 s each on 16 vCPUs (AMD EPYC, Intel Xeon).", "HSE06 single point in our DFT code, 4 runs (164 atoms): 562 to 1,181 s each on 16 vCPUs (AMD EPYC, Intel Xeon)."]}